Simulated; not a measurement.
{"about": "The threshold displacement energy is the least kinetic energy that one atom of a crystal has to be given for a defect to be left behind. It decides which ions and electrons damage the crystal in plasma etching, ion implantation and electron microscopy, and it depends strongly on the direction of the kick. This record gathers one atom's thresholds in all the directions that were calculated, each of which has a record of its own. Simulators of implantation and radiation damage take the mean over directions. The damage may be among any of the crystal's elements, and not only the struck one.", "case": "Te, bonded to 6 Sb, in Sb2Te3 (tetradymite structure)", "method": "Born–Oppenheimer molecular dynamics in r²SCAN, in VASP (plane waves to 300 eV, the PAW files Sb, Te, one mean-value k-point, no spin, and Gaussian smearing of 0.1 eV), in a cell of 140 atoms at the lattice constants of r²SCAN+rVV10. One atom of the relaxed crystal is given the kick, and our own velocity Verlet integrator moves the atoms on VASP's forces. Friction on the half of the atoms that lie farthest from the kick stands in for the rest of the crystal. A trajectory ends once every atom is back on a site of its own element, though not necessarily its first one, or once the damage has stopped changing. What is left is then relaxed, and counts as damage if an atom is still out of place and the cell lies over 0.5 eV above the perfect one. The kick is raised in strides of 20%, or more while no atom gets far, and the first stride that leaves damage is halved. Where an atom first went over 1.8 bonds and came back, at under two thirds of the threshold, the kicks 9.5% on either side are tried too. This is the bulk crystal, in which the next layer stops an atom that would leave a monolayer.", "limits": "The nuclei are classical and start at rest, with no thermal or zero-point motion, which would blur the threshold. The electrons stay in their lowest state without spin, so excited states and doping play no part. The cell as a whole is neutral, though a vacancy and an interstitial in it can take opposite charges. Damage counts as lasting if it's still there at the end, however small the barrier to its healing, so much of it may not survive at room temperature. A stronger kick doesn't always leave more damage, and a narrow window of damage can be missed between the kicks that were tried, or below them.", "tests_of_the_method": "The cell's size, the friction and the rules for ending a trajectory were tested without DFT, on 180 thresholds in eight classical models of Si, diamond, SiC, GaN, CdTe, quartz and MgO, against longer runs in cells of about 4,000 atoms with no friction, and with the damage relaxed in both. Of the thresholds for any damage, 60% were the same and 86% within 20%, but 8% differed by over a factor of 1.5, and those for a vacancy and an interstitial did about as well. In the same models a search in steps of 9.5% found a lower window of damage in a tenth of the cases, a median 30% lower. The PAW files' errors at short range are from two free atoms' energy in r²SCAN, in VASP at 400 eV, less that with all electrons, in PySCF. Of 24 relaxed vacancy–interstitial pairs that were drawn at random (in Al2O3, AlN, GaAs, Ge, MgO, Si3N4, SiC, SiGe, SiO2), and run for 0.5 ps at about 250 K, 24 lasted. ", "lab_check": "In crystals of this sort these thresholds haven't been checked against measurements. In oxides, the same method's least thresholds for O came out 60% and 72% under two measured ones.", "crystal_in_r²SCAN": {"name": "Sb2Te3 (tetradymite structure)", "axes_in_which_directions_are_indexed_Å": {"a": [4.286, 0.0, 0.0], "b": [-2.143, 3.712, 0.0], "c": [0.0, 0.0, 31.085]}, "volume_per_atom_Å³": 32.96, "masses_Da": {"Sb": 121.76, "Te": 127.6}, "shortest_distance_between_the_supercell's_images_Å": 17.2, "the_struck_atom's_bonds_Å": {"Sb": [3.16, 3.16, 3.17, 3.17, 3.17, 3.18]}, "note": "The cell, and so its axes and volume, are r²SCAN+rVV10's.", "the_struck_atom's_Bader_charge": -0.49, "mean_Bader_charges": {"Sb": 0.59, "Te": -0.39}}, "threshold_in_r²SCAN_for_any_lasting_damage": {"least_found": {"eV": 8.69, "direction": "about 3° off the line of one of its bonds, towards that neighbour, 3° from pointing at a bonded neighbour", "note": "The site that is emptied is one of Sb."}, "mean_over_random_directions": {"eV": 19.4, "standard_error_eV": 4.5, "standard_error_as_percent": 23, "directions": 6, "note": "In 2 of its 6 directions, the kick empties a site of another element, and none of Te."}}, "threshold_in_r²SCAN_for_a_vacancy_and_an_interstitial": {"least_found": {"eV": 8.69, "direction": "about 3° off the line of one of its bonds, towards that neighbour, 3° from pointing at a bonded neighbour", "note": "The site that is emptied is one of Sb."}, "mean_over_random_directions": {"eV": 19.4, "standard_error_eV": 4.5, "standard_error_as_percent": 23, "directions": 6, "note": "In 2 of its 6 directions, the kick empties a site of another element, and none of Te."}}, "by_direction_in_r²SCAN": [{"direction": "about 3° off [0 0 0 1], 48° from pointing at a bonded neighbour", "unit_vector": [-0.043, -0.029, 0.999], "for_any_lasting_damage_eV": 10.4, "for_a_vacancy_and_an_interstitial_eV": 10.4}, {"direction": "about 3° off [1 1 −2 0], 45° from pointing at a bonded neighbour", "unit_vector": [0.46, 0.888, 0.026], "for_any_lasting_damage_eV": 21.6, "for_a_vacancy_and_an_interstitial_eV": 21.6, "doubts": ["Some of these results are doubtful; see the notes after them."], "notes_on_the_results": {"doubts": ["At 22.6 eV the interstitial went so far that it ends nearer a periodic image of its vacancy than the vacancy itself."]}}, {"direction": "about 3° off [1 0 −1 0], 36° from pointing at a bonded neighbour", "unit_vector": [0.867, 0.495, -0.052], "for_any_lasting_damage_eV": 10.4, "for_a_vacancy_and_an_interstitial_eV": 10.4, "note": "The site that is emptied is one of Sb.", "doubts": ["Some of these results are doubtful; see the notes after them."], "notes_on_the_results": {"doubts": ["At 10.9 eV an atom ends 0.86 bonds from its own site, close to where that site would count as empty or not, so the threshold for a vacancy may rest on our choice of that limit."]}}, {"direction": "about 3° off the line of one of its bonds, towards that neighbour, 3° from pointing at a bonded neighbour", "unit_vector": [0.021, -0.749, -0.663], "for_any_lasting_damage_eV": 8.69, "for_a_vacancy_and_an_interstitial_eV": 8.69, "note": "The site that is emptied is one of Sb.", "doubts": ["Some of these results are doubtful; see the notes after them."], "notes_on_the_results": {"doubts": ["At 9.09 eV an atom ends 0.86 bonds from its own site, close to where that site would count as empty or not, so the threshold for a vacancy may rest on our choice of that limit."]}}, {"direction": "random direction 1, along [0.07 −1 0.93 0.13], 47° from pointing at a bonded neighbour", "unit_vector": [0.054, -0.862, 0.504], "for_any_lasting_damage_eV": 13.7, "for_a_vacancy_and_an_interstitial_eV": 13.7, "note": "In this direction the damage was watched three times as long as in others, since that of one kick had healed, or seemed to change, after the usual time."}, {"direction": "random direction 2, along [−0.35 1 −0.65 0.03], 36° from pointing at a bonded neighbour", "unit_vector": [-0.344, 0.93, 0.132], "for_any_lasting_damage_eV": 10.4, "for_a_vacancy_and_an_interstitial_eV": 10.4, "note": "The site that is emptied is one of Sb.", "doubts": ["Some of these results are doubtful; see the notes after them."], "notes_on_the_results": {"doubts": ["At 10.9 eV an atom ends 0.86 bonds from its own site, close to where that site would count as empty or not, so the threshold for a vacancy may rest on our choice of that limit."]}}, {"direction": "random direction 3, along [0.21 0.79 −1 0.3], 17° from pointing at a bonded neighbour", "unit_vector": [0.117, 0.571, 0.813], "for_any_lasting_damage_eV": 41.0, "for_a_vacancy_and_an_interstitial_eV": 41.0, "doubts": ["Some of these results are doubtful; see the notes after them."], "notes_on_the_results": {"doubts": ["At 42.8 eV the interstitial went so far that it ends nearer a periodic image of its vacancy than the vacancy itself."]}}, {"direction": "random direction 4, along [0.09 0.91 −1 −0.23], 41° from pointing at a bonded neighbour", "unit_vector": [0.06, 0.703, -0.708], "for_any_lasting_damage_eV": 16.4, "for_a_vacancy_and_an_interstitial_eV": 16.4}, {"direction": "random direction 5, along [0.66 −1 0.34 −0.02], 48° from pointing at a bonded neighbour", "unit_vector": [0.65, -0.754, -0.098], "for_any_lasting_damage_eV": 15.0, "for_a_vacancy_and_an_interstitial_eV": 15.0}, {"direction": "random direction 6, along [0.61 −1 0.39 −0.08], 37° from pointing at a bonded neighbour", "unit_vector": [0.568, -0.745, -0.35], "for_any_lasting_damage_eV": 19.7, "for_a_vacancy_and_an_interstitial_eV": 19.7, "note": "The site that is emptied is one of Sb.", "doubts": ["Some of these results are doubtful; see the notes after them."], "notes_on_the_results": {"doubts": ["At 20.6 eV an atom ends 0.87 bonds from its own site, close to where that site would count as empty or not, so the threshold for a vacancy may rest on our choice of that limit."]}}], "structures": {"about": "Lengths are in Å, positions are Cartesian, and atoms are counted from 0.", "primitive_cell": {"symbols": ["Sb", "Sb", "Te", "Te", "Te"], "cell": [[2.1429, 1.2372, 10.3616], [-2.1429, 1.2372, 10.3616], [0.0, -2.4744, 10.3616]], "positions": [[0.0, 0.0, 12.3389], [0.0, 0.0, 18.7458], [0.0, 0.0, 0.0], [0.0, 0.0, 6.6796], [0.0, 0.0, 24.4051]]}, "struck_atom_of_the_primitive_cell": 2, "supercell_in_primitive_vectors": [[-4, 1, 2], [0, 3, -4], [0, -4, 3]], "struck_atom_of_the_supercell": {"number": 2, "starts_at": [-2.142, -13.61, -20.718]}}, "run_times": ["a leg of a r²SCAN trajectory in VASP, 154 runs (140 atoms): 262 to 3,960 s each on 32 vCPUs (AMD EPYC, Intel Xeon).", "r²SCAN relaxation after a trajectory, in VASP, 18 runs (140 atoms): 542 to 2,804 s each on 32 vCPUs (AMD EPYC, Intel Xeon)."]}